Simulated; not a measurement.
{"material": "P4/mmm MnIr(112) on Fm-3m Pd(110)", "family": "joints between two conductors", "design": {"substrate": "Pd", "film": "MnIr", "fit": 1}, "method": "One abrupt interface between two stoichiometric slabs in vacuum, at 0 K, with the film strained to the substrate. Indices are on the axes of each space group's standard setting. Each crystal was relaxed beforehand in r²SCAN+rVV10 in VASP. The learned potential PET-MAD ranked its faces and endings, and with D3 chose the arrangement, and but for magnetic metals and some other magnets set the film's thinning and inner displacements and each slab's far face, which DFT holds as they are. r²SCAN+rVV10 in our DFT code (PAW, 480 eV, dipole correction) relaxed up to 6 Å on each side of the interface, and the same atoms of each slab alone, for up to three pairs of endings. The values are those of the pair with the highest work of separation less the cost of its two cuts, which is the potential's less what the bare slabs gain in DFT.", "check_against_measurements": {"summary": "The works were compared with published values for 30 pairs. The 6 pairs of solid elements, whose values rest on estimated surface energies, were 0.27 J/m² off (root mean square), but the 24 of a metal on a carbide, nitride or boride, mostly measured as liquid drops and then raised by 28% (the median by which the solid metals' calculated surface energies exceed their liquids' measured surface tensions), were 1.3 J/m² too high on average, and their differences hardly beat predicting none (1.15 against 1.26 J/m²). The work functions of 41 faces, nearly all of elements, were 0.31 eV off, and 0.11 eV too low on average. Works between other compounds, and the distance, are unchecked. About a fifth of the library was added after this comparison: most of its magnets, ordered alloys and semimetals, every crystal of over 24 atoms, and those with Pr, Nd or a noble gas.", "properties": {"work of separation": {"bar": "missed, with an error in a change of 1.18 J/m², against a bar of 0.45 and 1.44 for predicting no change", "least_change_taken_as_resolved": "1.45 J/m²"}, "contact potential": {"bar": "missed, with an error in a change of 0.41 eV, against a bar of 0.30 and 0.82 for predicting no change", "least_change_taken_as_resolved": "0.45 eV"}}}, "warnings": ["r²SCAN often makes a magnetic metal's moments too large, as it may MnIr's.", "Nothing tests how far the two crystals would react in time, or whether this interface could be grown. Other faces, endings or oxygen contents can give very different values."], "caution": "Some of these results are doubtful; see the notes after them.", "substrate": {"formula": "Pd", "space_group": "Fm-3m", "lattice_lengths_A": [3.897, 3.897, 3.897], "face": "(110)", "cells_in_the_ending": 1, "outer_planes_before_relaxing": "Pd, Pd at 1.4 Å, Pd at 2.8 Å", "bare_work_function_eV": 4.86}, "film": {"formula": "MnIr", "space_group": "P4/mmm", "lattice_lengths_A": [2.728, 2.728, 3.598], "face": "(112)", "cells_in_the_ending": 1, "outer_planes_before_relaxing": "MnIr, MnIr at 1.3 Å, MnIr at 2.6 Å", "on_the_relaxed_bare_face": "each element's outermost atom lies at a depth of 0.0 Å for Mn and 0.2 Å for Ir", "note": "The lattice lengths are the unstrained crystal's, and the bare levels the strained film's.", "bare_work_function_eV": 4.3}, "fit": "1 cell of MnIr(112) on 2 of Pd(110), with [1-10] along [001], in 21.5 Å² and 36 atoms; the film is strained by +4.5% and +1.0% in the plane and −3.0% along its normal", "values": {"work_of_separation_J_per_m2": 5.31, "shortest_distance_across_A": 2.61, "contact_potential_eV": -0.57}, "standard_errors": {}, "definitions": {"work_of_separation_J_per_m2": "The energy to part the interface into two relaxed slabs, with the film still strained.", "shortest_distance_across_A": "The shortest distance between an atom of the substrate and one of the film.", "contact_potential_eV": "The film's work function less the substrate's, on the bare faces that join."}, "search": ["the learned potential PET-MAD, with D3's dispersion, relaxed 32 placings, and has a work of separation of 6.11 J/m² for this one", "MnIr ends, before relaxing and in one cell of its face, in MnIr, MnIr at 1.3 Å, MnIr at 2.6 Å", "MnIr's (112) is (101) on the fcc-like axes that are often used for it", "the potential has no spin, and was given V in place of Mn", "in the search, magnetic MnIr kept its bulk's structure throughout"], "other_endings": [], "bonding": "shortest distance across 2.61 Å (Mn–Pd, the film's atom first); contacts within 1.17 times their covalent radii and 0.7 Å of both atoms' shortest: Mn–Pd 27.9 per nm² at 2.61–2.72 Å, Ir–Pd 27.9 per nm² at 2.68–2.75 Å", "magnetism": ["bulk MnIr is antiferromagnetic, with 3.4 µB on Mn, which came lowest from 6 collinear starts in VASP's r²SCAN before it was relaxed, by 252 meV for each magnetic atom; longer and non-collinear orders weren't tried, and the real crystal's may differ", "in our DFT code's spheres, which differ from VASP's, its magnetic atoms nearest the interface have 3.8 µB on Mn, against 4.0 µB on Mn at the bare face; inside the slab they have 3.4 µB on Mn", "MnIr's cells are counted as magnetic ones, and its slab's moments needn't cancel", "with spins started as in the bulk, the joined cell has 10.7 µB, and its parts 3.8"], "moments_of_the_structures_atoms_bohr_magnetons": [0.43, 0.43, 0.48, 0.44, 0.43, 0.4, 0.35, 0.23, 0.13, 0.43, 0.43, 0.49, 0.44, 0.44, 0.41, 0.36, 0.17, 0.25, 3.99, 0.05, -3.62, 0.06, 3.44, -0.02, -3.46, -0.01, 3.42, -0.01, -3.48, -0.01, 3.42, -0.03, -3.58, 0.05, 3.83, 0.15], "structure": {"cell_A": [[0.0, 3.897, 0.0], [-5.512, 0.0, 0.0], [0.0, 0.0, 35.84]], "symbols": "Pd Pd Pd Pd Pd Pd Pd Pd Pd Pd Pd Pd Pd Pd Pd Pd Pd Pd Mn Ir Mn Ir Mn Ir Mn Ir Mn Ir Mn Ir Mn Ir Mn Ir Mn Ir", "substrate_atoms": 18, "positions_from_the_learned_potential_A": [[-2.75, 3.9, 6.69], [-1.37, 1.95, 7.96], [-2.75, 0.0, 9.38], [-1.38, 1.95, 10.75], [-2.76, 0.0, 12.1], [-1.38, 1.95, 13.48], [-2.75, 0.0, 14.84], [-1.39, 1.95, 16.26], [-2.73, 0.0, 17.63], [-5.5, 3.9, 6.69], [-4.13, 1.95, 7.96], [-5.51, 0.0, 9.38], [-4.13, 1.95, 10.75], [0.0, 0.0, 12.1], [-4.13, 1.95, 13.47], [-0.01, 0.0, 14.84], [-4.13, 1.95, 16.19], [-0.02, 0.0, 17.56], [-2.09, 1.95, 29.15], [-4.84, 1.95, 29.15], [-0.61, 0.0, 27.87], [-3.37, 0.0, 27.87], [-4.65, 1.95, 26.59], [-1.9, 1.95, 26.59], [-3.18, 0.0, 25.32], [-0.42, 0.0, 25.32], [-1.7, 1.95, 24.04], [-4.46, 1.95, 24.04], [-0.23, 0.0, 22.77], [-2.98, 0.0, 22.77], [-4.27, 1.95, 21.49], [-1.51, 1.95, 21.49], [-2.79, 0.0, 20.21], [-0.04, 0.0, 20.21], [-1.32, 1.95, 18.94], [-4.07, 1.95, 18.94]], "relaxed_positions_A": [[-2.75, 3.9, 6.69], [-1.37, 1.95, 7.96], [-2.75, 0.0, 9.38], [-1.38, 1.95, 10.75], [-2.76, 0.0, 12.1], [-1.38, 1.95, 13.48], [-2.75, 0.0, 14.86], [-1.37, 1.95, 16.25], [-2.74, 0.0, 17.66], [-5.5, 3.9, 6.69], [-4.13, 1.95, 7.96], [-5.51, 0.0, 9.38], [-4.13, 1.95, 10.75], [0.0, 0.0, 12.1], [-4.13, 1.95, 13.49], [0.01, 0.0, 14.85], [-4.11, 1.95, 16.24], [0.01, 0.0, 17.6], [-2.12, 1.95, 29.29], [-4.88, 1.95, 29.29], [-0.65, 0.0, 28.01], [-3.4, 0.0, 28.01], [-4.69, 1.95, 26.74], [-1.93, 1.95, 26.74], [-3.21, 0.0, 25.46], [-0.46, 0.0, 25.46], [-1.74, 1.95, 24.19], [-4.49, 1.95, 24.19], [-0.26, 0.0, 22.86], [-3.02, 0.0, 22.87], [-4.3, 1.95, 21.57], [-1.54, 1.95, 21.57], [-2.83, 0.0, 20.27], [-0.04, 0.0, 20.29], [-1.35, 1.95, 18.93], [-4.15, 1.95, 19.0]], "largest_force_eV_per_A": 0.06}, "notes_on_the_results": {"warnings": ["The joined cell's moment differs from its parts' by more than an interface usually changes it, so the work includes a change of magnetic state."]}, "run_times": ["structure search with the learned potential PET-MAD and D3 (36 atoms): 98 s on 16 vCPUs (AMD EPYC).", "r²SCAN+rVV10 relaxation of a slab in our DFT code, 3 runs (18 to 36 atoms): 25 to 516 s each on 16 vCPUs (AMD EPYC, Intel Xeon).", "r²SCAN+rVV10 single point of a slab in our DFT code, 3 runs (18 to 36 atoms): 28 to 826 s each on 16 vCPUs (Intel Xeon)."]}